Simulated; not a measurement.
{"formula": "Th2Ni7", "space_group": "R-3m", "property": "orbital make-up of the electronic states", "method": {"name": "r²SCAN, with Löwdin's projections of the states", "program": "our DFT code", "known_error": "In our tests on 61 crystals, our DFT code and VASP agreed within 0.05 eV on a centre and 1 point on a share nine times in ten, but another choice of orbitals often changes a share by 10 to 60% of itself, and typically moves a centre by 0.1 eV, or by 0.3 for an early metal's d and 0.7 for a metal's p."}, "notes": ["Our DFT code projects the states on free atoms' orbitals, made orthogonal by Löwdin's method, and our own script averages over energy, so counts and shares are approximate.", "A shell's centre is the mean energy of the middle 80% of its filled states, over all its element's atoms, and its marks are the means around their 10% and 90% points. Its count includes its share of the bonds, so a formally empty shell has one too.", "Energies are from the Fermi level, and states are counted down to −12 eV, or −17 for Th 6d. A shell may have gaps between its marks, so its centre is a mean and needn't be a level. Weight in a distant band can pull a mark far out, and the centre too.", "Densities of states are of both spins, and are converged to about 5%, except beside narrow peaks and in dips. Those at the Fermi level are averaged over about 0.1 eV, so beside a steep edge they take in its tail.", "The rest of the states lies in shells that aren't named, such as most elements' outer s, or in no orbital, as between the atoms. Most metals' empty p shells aren't projected on, so their neighbours' counts and shares take in part of that weight.", "The d shell of Th is wide enough to take in part of the neighbours' states, so its weight in the filled states and at the Fermi level can be too high.", "The f shell of Th is empty in the free atom, so its count is mixed in from other states, and its weight in the filled states and at the Fermi level depends much on the projection.", "These states are calculated without spin–orbit coupling, which would split Th 5f and Th 6d."], "caution": "The crystal's structure or ground state is in some doubt; see the notes after the results.", "values": {"filled_shells": {"Th 6d": {"electrons_per_atom": 3.1, "centre_eV": -3.12, "lower_mark_eV": -5.2, "upper_mark_eV": -0.9}, "Th 5f": {"electrons_per_atom": 0.7, "centre_eV": -2.05, "lower_mark_eV": -3.7, "upper_mark_eV": -0.6}, "Ni 3d": {"electrons_per_atom": 8.8, "centre_eV": -2.04, "lower_mark_eV": -3.5, "upper_mark_eV": -0.7}}, "states_at_the_fermi_level_per_eV_per_atom": 0.75, "mean_states_per_eV_per_atom_in_ranges_from_the_fermi_level": {"−1.5 to 0 eV": 1.84, "−0.3 to 0 eV": 0.71, "0 to 0.3 eV": 0.69, "0 to 1.5 eV": 0.69}, "shares_at_the_fermi_level_percent": {"Ni 3d": 71, "Th 6d": 12, "Th 5f": 4, "the rest": 13}, "states_at_the_fermi_level_per_eV_per_atom_of_its_element": {"Th 6d": 0.39, "Th 5f": 0.13, "Ni 3d": 0.69}}, "structure": {"cell": {"a": 4.953, "c": 36.733}, "sites": [["Th", "6c", 0, 0, 0.355], ["Th", "6c", 0, 0, 0.4506], ["Ni", "3a", 0, 0, 0], ["Ni", "6c", 0, 0, 0.1122], ["Ni", "6c", 0, 0, 0.2213], ["Ni", "9d", 0.5, 0, 0.5], ["Ni", "18h", 0.1663, 0.8337, 0.7244]], "relaxed_in": "r²SCAN", "starting_structure": "a calculated one from the Materials Project"}, "ground_state": {"method": "r²SCAN", "program": "our DFT code", "energy_above_hull_meV_per_atom": 0, "magnetic_order": "ferromagnetic", "kind_of_order_is_decided_in_this_method": false}, "notes_on_the_results": {"notes": ["Within 1.5 eV of the Fermi level the density of states, per eV and atom and averaged over about 0.1 eV, is highest (3.04) at −1.35 eV. Within 1.5 eV of the Fermi level it is lowest (0.50) at +0.85 eV.", "The remaining notes are on the crystal's structure and ground state.", "The magnetic order is undecided, since the lowest states are too close to rank with confidence. DFT often gives a metal weak moments that the real one lacks, so this one's may not be real."]}, "run_times": {"this_property": ["Our DFT code, r²SCAN single point with density of states (18 atoms, 8×8×8 k-mesh, 16×16×16 k-mesh for the density of states, spin-polarised): 4.8 min on 16 vCPUs (AMD EPYC)."]}}